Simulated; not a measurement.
{"conductor": "HfN (rock salt)", "space_group": "Fm-3m (225)", "shape": "a free-standing wire along [110]", "atoms_in_the_bare_cut's_repeat": "Hf7N7", "nominal_diameter_nm_at_r²SCAN's_lattice": 0.8, "series": ["The wires of HfN (rock salt) along [110]", "Conductors' bare wires of about 0.8 nm in diameter"], "about": "The ballistic conductance counts the channels that are open along the current, with the atoms at rest. It's the most that this perfect periodic structure could pass, with ideal contacts, and isn't a resistivity: a real line conducts far less once it's longer than a mean free path, and roughness can scatter its surface's states most.", "method": "Plane-wave PAW DFT in VASP, in r²SCAN, PBEsol and RPBE, at 450 eV, with the datasets N and Hf_pv, about 11 Å of vacuum and no dipole correction. The structure is r²SCAN's, and in PBEsol and RPBE it's scaled evenly to that method's own bulk volume, without being relaxed again. The self-consistent run, which gives the work function, has a Gaussian smearing of 0.06 eV, and k-points that span 150 Å or more. In its fixed potential we took the bands and their slopes at 56 k-points in r²SCAN, on a mesh that is 3 times as fine near the Fermi level. Our own script then continued each level linearly across its cell of that mesh, found the chemical potential at 300 K, and averaged the number of open channels over the electrons' energies. The bulk's values are calculated likewise, along the same direction. The nominal diameter and cross-section are those of a cylinder that holds the conductor's atoms at the bulk's mean volume for an atom. The excess energy is at 0 K, over as much of the bulk crystal as its atoms make. 1 fΩ m² is 10⁻¹⁵ Ω m², and one quantum is 77.5 µS.", "structure_found_by": "Of the round cuts of about this diameter through the crystal, we took the one that breaks the fewest bonds for its girth and keeps near the formula, by a count of bonds and not by DFT. It keeps r²SCAN's bulk lattice along its axis, in the shortest repeat. PBEsol relaxed all its atoms, both as cut and from a shaken start with no symmetry. The shaken one ended no lower, to within 6 meV, so r²SCAN then relaxed the other. Longer repeats and other packings weren't searched, so it needn't be the lowest form, and a real wire might reconstruct or break up. r²SCAN's relaxation has 0.1 eV of smearing, and k-points that span 80 Å or more. With those it also tried a start with parallel moments and one with mixed signs. The cell is 0.197 eV lower with moments, so it was relaxed again with them, and the other methods start from those. Each method's final run also started from larger moments, whose state is taken, with no further relaxation, if it's over 3 meV lower. r²SCAN was also searched again with its final run's settings, from parallel and mixed moments, and the lowest settled state is taken if it's over 3 meV lower, in that method alone and with no further relaxation. A gain of under 30 meV must also pass 3 meV on denser k-points, unless the first start too reaches that state there. Another magnetic order may be lower still. We also relaxed it once more from the start that gave r²SCAN's second state, but that didn't end clearly lower, so it isn't used.", "tests": "Our sums gave free electrons' exact conductance within 1% in one, two and three dimensions, but they can miscount at a node or a small gap, usually upwards, unless the mesh there is very fine. Several metals' bulk conductances are within about 1% of those that a second code, our DFT code, gave by another method, and CoSi's and CuAl2's within 3%. A finer mesh moved most tested bulks' by at most about 1%. In six wires, of Cu, Ru, Mo, NiAl, CoSi and NbAs, a cutoff of 600 eV, 5 Å more vacuum or denser k-points in the self-consistent run moved r²SCAN's conductance by at most 1.3%, its excess energy by 0.2% and its work function by 0.09 eV (2%). Two other settings matter more. ", "lab_check": "The conductance hasn't been checked against measurements. The work functions missed our check, on 24 clean faces of ten elements, in films of 1.5 nm or more, against Derry, Kern and Worth's recommended values (as arXiv:1902.07811 quotes them). On average r²SCAN's were 0.28 eV (5.9%) off, PBEsol's 0.20 eV (4.2%) and RPBE's 0.41 eV (8.7%), mostly too low, where our mark was 5%. Their changes between faces were 38 to 43% off, against a mark of 35%, though about 89% had the right sign.", "doubts": ["Some of these results are doubtful; see the notes after them."], "results": {"r²SCAN": {"ballistic_conductance_along": {"[110]": {"in_quanta_of_2e2_over_h": 0.546, "per_area_of_the_cross_section_per_fOhm_m2": 0.0841, "the_bulk's_per_fOhm_m2": 1.15, "over_the_bulk's": 0.0729, "quanta_with_the_chemical_potential_shifted_by_eV": {"-0.2": 1.51, "-0.1": 1.37, "+0.1": 1.71, "+0.2": 2.29}, "percent_in_the_up_spin": 47, "conductivity_over_the_bulk's_if_all_states_had_one_lifetime": 0.0119}}, "gap_eV": 0.07, "density_of_states_at_the_chemical_potential_per_eV_and_atom_of_the_conductor": 0.147, "the_bulk's_density_of_states": 0.293, "work_function_eV": 3.52, "excess_energy_eV_per_atom": 0.919, "excess_energy_per_nominal_surface_J_m2": 2.57, "moments_in_the_atoms'_spheres_muB": {"least": -0.26, "most": 0.47, "sum": 0.47}, "another_state_of_the_spins": {"from": "a start from the relaxation's moments, so the values above are from larger starting moments", "the_cell's_energy_over_the_state_above_eV": 0.021, "moments_muB": {"least": 0.0, "most": 0.35, "sum": 0.98}, "check": "With k-points that span 150 Å that start too ended in the lower state, to judge by its moments, so the lower state is taken.", "conductance_per_area_per_fOhm_m2": {"[110]": 0.18}}}, "PBEsol": {"lengths_scaled_by": 0.9955, "ballistic_conductance_along": {"[110]": {"in_quanta_of_2e2_over_h": 4.49, "per_area_of_the_cross_section_per_fOhm_m2": 0.699, "the_bulk's_per_fOhm_m2": 1.17, "over_the_bulk's": 0.597, "quanta_with_the_chemical_potential_shifted_by_eV": {"-0.2": 2.09, "-0.1": 2.8, "+0.1": 4.37, "+0.2": 4.55}, "percent_in_the_up_spin": 53, "conductivity_over_the_bulk's_if_all_states_had_one_lifetime": 0.192}}, "density_of_states_at_the_chemical_potential_per_eV_and_atom_of_the_conductor": 0.497, "the_bulk's_density_of_states": 0.297, "work_function_eV": 3.61, "excess_energy_eV_per_atom": 0.996, "excess_energy_per_nominal_surface_J_m2": 2.82, "moments_in_the_atoms'_spheres_muB": {"least": 0.0, "most": 0.24, "sum": 0.48}}, "RPBE": {"lengths_scaled_by": 1.0108, "ballistic_conductance_along": {"[110]": {"in_quanta_of_2e2_over_h": 2.36, "per_area_of_the_cross_section_per_fOhm_m2": 0.356, "the_bulk's_per_fOhm_m2": 1.13, "over_the_bulk's": 0.315, "quanta_with_the_chemical_potential_shifted_by_eV": {"-0.2": 2.09, "-0.1": 2.09, "+0.1": 3.37, "+0.2": 3.38}, "percent_in_the_up_spin": 43, "conductivity_over_the_bulk's_if_all_states_had_one_lifetime": 0.0992}}, "density_of_states_at_the_chemical_potential_per_eV_and_atom_of_the_conductor": 0.465, "the_bulk's_density_of_states": 0.315, "work_function_eV": 3.43, "excess_energy_eV_per_atom": 0.779, "excess_energy_per_nominal_surface_J_m2": 2.13, "moments_in_the_atoms'_spheres_muB": {"least": -0.22, "most": 0.42, "sum": 0.24}, "another_state_of_the_spins": {"from": "the relaxation's own state, so the values above are from larger starting moments", "the_cell's_energy_over_the_state_above_eV": 0.014, "moments_muB": {"least": 0.0, "most": 0.36, "sum": 0.51}, "check": "With k-points that span 150 Å, starting from larger moments lowered the cell by 15.23 meV at best, perhaps in another state. That is over 3 meV, so the lower state is taken.", "conductance_per_area_per_fOhm_m2": {"[110]": 0.528}}}, "PBEsol+SOC": {"no_result": "It's magnetic in PBEsol, and we added spin–orbit coupling only where there are no moments."}}, "agreement_on_the_conductance_per_area": {"[110]": {"range_across_methods_as_percent_of_their_mean": 162, "it_is": "below the bulk's in every method"}}, "inside_the_wire": {"about": "In r²SCAN. The shares of the conductance along [110] weigh each state by its projections on the atoms' spheres, which favour d orbitals.", "a_bond_joins_atoms_of_the_ideal_cut_within_A": 2.7, "percent_of_the_bulk's_bonds_lost": 26, "mean_change_in_a_bond's_length_percent": -2.4, "widest_distance_across_between_nuclei_A": 7.2, "percent_of_atoms_that_lost_a_bond": 79, "percent_of_the_conductance_on_those": 79}, "structure_in_r²SCAN": {"repeat_A": [[3.1866, 0.0, 0.0]], "currents'_directions": {"[110]": [1.0, 0.0, 0.0]}, "atoms_A": [["Hf", 0.0, 4.409, 8.38], ["N", 1.593, 5.388, 7.068], ["N", 1.593, 3.613, 9.705], ["N", 0.0, 6.333, 9.615], ["N", 0.0, 2.603, 7.02], ["Hf", 1.593, 7.165, 8.174], ["Hf", 1.593, 5.335, 10.916], ["Hf", 1.593, 3.754, 5.739], ["Hf", 1.593, 1.837, 8.298], ["Hf", 0.0, 6.484, 5.529], ["Hf", 0.0, 2.732, 10.949], ["N", 0.0, 7.825, 7.081], ["N", 0.0, 4.479, 11.937], ["N", 0.0, 4.543, 4.769]], "their_moments_muB": [0.01, 0.01, -0.01, 0.0, 0.0, -0.01, 0.0, 0.01, 0.48, 0.24, -0.26, 0.0, 0.01, 0.01]}, "notes_on_the_results": {"doubts": ["It has moments in r²SCAN, unlike the bulk in these runs. r²SCAN tends to overestimate a metal's moments, so they may be too large or spurious.", "In r²SCAN it has a gap, so only thermal carriers conduct, and their number is very unsure, as these functionals usually underestimate gaps. The work function is then counted from within that gap.", "In r²SCAN and RPBE two starts ended in different states of the spins. "]}, "run_times": ["r²SCAN relaxation of a bulk crystal, in VASP, 2 runs (2 atoms): 39 to 47 s each on 16 vCPUs (AMD EPYC, Intel Xeon).", "r²SCAN bands of a bulk crystal, in VASP (2 atoms): 215 s on 16 vCPUs (AMD EPYC).", "PBEsol relaxation of a bulk crystal, in VASP, 2 runs (2 atoms): 14 to 15 s each on 16 vCPUs (AMD EPYC, Intel Xeon).", "PBEsol bands of a bulk crystal, in VASP (2 atoms): 119 s on 16 vCPUs (AMD EPYC).", "RPBE relaxation of a bulk crystal, in VASP, 2 runs (2 atoms): 7 to 13 s each on 16 vCPUs (AMD EPYC).", "RPBE bands of a bulk crystal, in VASP (2 atoms): 96 s on 16 vCPUs (Intel Xeon).", "PBEsol bands with spin–orbit coupling of a bulk crystal, in VASP (2 atoms): 427 s on 16 vCPUs (Intel Xeon).", "PBEsol relaxation of a wire, in VASP, 2 runs (14 atoms): 182 to 326 s each on 32 vCPUs (AMD EPYC, Intel Xeon).", "r²SCAN relaxation of a wire, in VASP, 2 runs (14 atoms): 526 to 879 s each on 32 vCPUs (AMD EPYC, Intel Xeon).", "r²SCAN single point of a wire, in VASP, 7 runs (14 atoms): 380 to 2,887 s each on 32 vCPUs (AMD EPYC, Intel Xeon).", "r²SCAN relaxation of a wire, in VASP, which ended unfinished (14 atoms): 2,459 s on 32 vCPUs (AMD EPYC).", "r²SCAN bands of a wire, in VASP, 2 runs (14 atoms): 4,270 to 6,234 s each on 32 vCPUs (Intel Xeon).", "r²SCAN single point of a bulk crystal, in VASP (2 atoms): 273 s on 16 vCPUs (Intel Xeon).", "PBEsol bands of a wire, in VASP (14 atoms): 809 s on 32 vCPUs (Intel Xeon).", "PBEsol single point of a wire, in VASP (14 atoms): 210 s on 32 vCPUs (Intel Xeon).", "PBEsol single point of a bulk crystal, in VASP (2 atoms): 100 s on 16 vCPUs (Intel Xeon).", "RPBE bands of a wire, in VASP, 2 runs (14 atoms): 865 to 1,294 s each on 32 vCPUs (AMD EPYC).", "RPBE single point of a wire, in VASP, 3 runs (14 atoms): 354 to 495 s each on 32 vCPUs (AMD EPYC).", "RPBE single point of a bulk crystal, in VASP (2 atoms): 98 s on 16 vCPUs (Intel Xeon).", "r²SCAN relaxation and then bands of a wire, in VASP (14 atoms): 6,797 s on 32 vCPUs (Intel Xeon)."]}